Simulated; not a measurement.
{"film": "amorphous In–Ga oxide (In:Ga = 1:2)", "defect": "an oxygen vacancy", "method": "Plane-wave PAW DFT in VASP 6.6.1, with the potentials In_d, Ga_d_GW, Zn, O and H, at 450 eV, in a periodic amorphous cell of about 72 metal atoms, made self-consistent at the one k-point (¼, ¼, ¼). Each run begins with a rough one in PBEsol, which in a charged cell gives a BRMIX warning, as it starts from neutral atoms. Every run is a single point at a structure that r²SCAN relaxed in our DFT code, in a cell that a learned potential had quenched. A defect's structure is a minimum from a search about one site. It needn't be the lowest there, nor its charge the stable one. The cell has one defect for about 100 O, and a uniform background cancels any charge. Its O are matched to the perfect film's by the least movement, which also names any vacant site, and a distance from the defect is from the nearest of that site and its H. r²SCAN and LAK are meta-GGAs, and HSE06 is a screened hybrid. A quadrupole coupling, as NMR sees it, is C_Q = eQV_zz/h, where V_zz is the largest principal value in size of the electric field gradient at the nucleus, with the atoms at rest and no spin. η is that tensor's asymmetry, from 0 to 1, and near 1 the sign of C_Q means little. Q is 2.85783 for ²H, −25.58 for ¹⁷O, 772 for ¹¹⁵In, 107 for ⁷¹Ga and 122 for ⁶⁷Zn, in mb (Pyykkö, Mol. Phys. 116, 1328, 2018), the last good to 8%. The cores are frozen, so their polarisation is left out. The atoms described are any H, any hydroxyl's O, the nearest metal to any H on metal and, where electrons are trapped, the nearby metal or pair of metals whose spheres gain most s electrons in r²SCAN. Beside an H, those must also match the metals that hold the electrons in our DFT code. If that leaves no O or no metal, the most changed one is added, which is that within 4 Å whose 1s level the defect moves most, up or down. In, Ga and Zn count as bonded to O within 2.65, 2.35 and 2.5 Å, and to H within 2.45, 2.2 and 2.25, and H to O within 1.3.", "film's_making": "The film is modelled by 8 cubic, periodic and stoichiometric cells of 180 atoms, with no surface and no hydrogen of their own. A learned potential cooled each from a melt, at 10 K/ps from 1,900 to 700 K, at no pressure. r²SCAN relaxed the cells to zero pressure, though a cube keeps a shear stress of about 1 GPa, and aged them: it put a vacancy (neutral, and +2) or a proton at each O, or a hydride beside each metal atom, relaxed, undid that and relaxed again, and kept any form that was over 0.04 eV lower with no O–O or metal–metal bond. A wider search can still find lower ones. A sputtered or ALD film isn't made so, and its structure may differ.", "known_errors": "Against PySCF's r²SCAN with all electrons in 11 small molecules, the gradients at In, Ga and Zn were on average 10 to 12% too small with the usual potentials, and 2 to 4% with semicore ones, which free the next s and p shells. With either they were about 4% too small at O, and 3% too large at H. In four cells of amorphous InGaZnO₄, semicore potentials raised In's by 10%, Ga's by 9% and Zn's by 4%. No value here is corrected for that. In five defects' cells with the usual potentials, a cutoff of 600 eV or four k-points moved an element's in r²SCAN by under 1% on average. No larger cell was tried, and no second code has repeated a film.", "lab_check": "Against seven measured couplings of Zn, Ga and O in crystalline oxides and hydroxides, r²SCAN's median miss was 20%, which misses our bar of 15%, LAK's 20% and HSE06's 18%. r²SCAN's were 20 to 26% too small at three Ga, 43% at the one Zn, and up to 17% too large at three O. With semicore potentials, which we tried afterwards, its median miss was 18%. We found none at In or H, or in a film.", "series": "Quadrupole couplings: oxygen vacancies in amorphous In–Ga oxide (In:Ga = 1:2)", "cell": {"name": "cell 2, site 166", "atoms_with_no_defect": "In24 Ga48 O108", "side_Å": 13.1, "film's_density_g/cm³": 5.82}, "charge": "+2", "metals_about_the_vacant_site_in_the_perfect_film": "Ga4", "atoms_within_4_Å_of_the_defect_or_described_below,_by_their_numbers_in_this_cell,_xyz_in_Å": "the vacant site: 0.00 0.00 0.00; O 103: 0.80 0.58 1.83; Ga 51: 0.57 1.96 0.46; Ga 48: -0.08 -1.07 1.82; Ga 56: -1.32 0.47 -1.63; O 95: -0.92 -1.32 -1.53; Ga 55: 1.13 -1.60 -1.10; O 140: -0.60 2.05 -0.99; O 113: 0.66 -2.24 0.64; O 118: 1.18 -0.03 -2.24; O 88: -1.88 -0.85 1.87; O 74: 2.25 1.74 -0.19; O 107: 2.91 -1.21 -0.41; O 82: -3.05 0.54 -0.90; Ga 42: 3.23 0.35 0.54; O 168: -0.43 2.79 1.72; Ga 43: -3.15 0.16 0.97; O 108: -1.30 1.02 -3.41; Ga 31: 0.51 1.91 3.26; In 12: 2.83 1.27 -2.27; O 143: 0.71 -1.68 3.41; Ga 50: -1.24 -1.89 -3.26", "nuclei": [{"nucleus": "¹⁷O of atom 140", "is": "the most changed O within 4 Å", "neighbours_(and_how_many_O_each_metal_has)": "Ga at 1.85 Å (4 O), Ga at 1.87 Å (4 O), Ga at 1.91 Å (4 O)", "from_the_defect_Å": 2.35, "in_the_perfect_film": "Ga at 1.85 Å (4 O), Ga at 1.89 Å (4 O), Ga at 1.96 Å (5 O)", "moved_from_there_Å": 0.28, "in_the_perfect_film_in_r²SCAN": {"C_Q_MHz": 4.9, "η": 0.6}, "C_Q_MHz": {"r²SCAN": 6.63, "LAK": 6.28, "HSE06": 6.8}, "η": {"r²SCAN": 0.38, "LAK": 0.4, "HSE06": 0.36}}, {"nucleus": "⁷¹Ga of atom 56", "is": "the most changed metal within 4 Å", "neighbours": "O at 1.84, 1.85, 1.86 and 1.88 Å; nearest metal Ga at 2.87 Å", "from_the_defect_Å": 2.15, "in_the_perfect_film": "O at 1.87, 1.89, 1.94, 1.95 and 1.96 Å; nearest metal Ga at 2.82 Å", "moved_from_there_Å": 0.21, "in_the_perfect_film_in_r²SCAN": {"C_Q_MHz": -11.0, "η": 0.51}, "C_Q_MHz": {"r²SCAN": -20.1, "LAK": -20.2, "HSE06": -20.9}, "η": {"r²SCAN": 0.93, "LAK": 0.92, "HSE06": 0.91}}], "other_atoms_within_4_Å": {"columns": "the atom (and its neighbours), its distance from the defect in Å, C_Q in MHz in the perfect film in r²SCAN, the same here in r²SCAN, LAK and HSE06, and η here in r²SCAN", "rows": ["O 103 (Ga3, was InGa2) 2.08 -3.16 4.39 4.17 4.50 0.59", "Ga 51 (4 O) 2.10 -22.6 37.9 37.8 39.2 0.91", "Ga 48 (4 O, was 5 O) 2.11 9.1 18.1 18.1 18.6 0.73", "O 95 (Ga3) 2.22 4.35 5.65 5.40 5.78 0.40", "Ga 55 (5 O, was 6 O) 2.25 13.2 -12.2 -12.2 -12.5 0.75", "O 113 (Ga3) 2.42 5.26 6.58 6.18 6.76 0.02", "O 118 (InGa2, was In2Ga2) 2.54 -1.50 -3.93 -3.81 -4.01 0.94", "O 88 (Ga3) 2.79 6.54 6.98 6.55 7.16 0.46", "O 74 (InGa2) 2.85 4.97 4.74 4.44 4.92 0.94", "O 107 (InGa2) 3.18 5.07 5.74 5.44 5.91 0.13", "O 82 (InGa2) 3.22 5.37 4.57 4.30 4.74 0.26", "Ga 42 (4 O) 3.30 20.3 -16.3 -16.3 -17.0 0.65", "O 168 (InGa2) 3.30 5.87 5.82 5.45 6.02 0.53", "Ga 43 (4 O) 3.30 9.6 8.2 8.2 8.4 0.90", "O 108 (Ga3) 3.79 6.08 6.00 5.68 6.17 0.24", "Ga 31 (5 O) 3.81 -14.2 11.0 11.0 11.5 0.59", "In 12 (5 O) 3.85 -250 -213 -212 -223 0.34", "O 143 (InGa2) 3.87 4.86 5.33 5.00 5.51 0.29", "Ga 50 (4 O) 3.97 -18.4 -11.9 -11.8 -12.5 0.57"]}, "run_times": ["r²SCAN ground state, with core levels and field gradients, in VASP, 2 runs (179 to 180 atoms): 664 to 780 s each on 16 vCPUs (AMD EPYC, Intel Xeon).", "LAK ground state, with core levels and field gradients, in VASP (179 atoms): 886 s on 16 vCPUs (Intel Xeon).", "HSE06 ground state, with core levels and field gradients, in VASP (179 atoms): 3,307 s on 16 vCPUs (Intel Xeon)."]}